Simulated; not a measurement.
{"material": "amorphous Al₆₁Zr₃₂Nb₇ oxide", "family": "amorphous high-κ oxides", "design": {"base": "Al", "second": "Nb", "second_percent": 7, "third": "Zr", "third_percent": 32, "fourth": null, "fourth_percent": 0, "nitrogen": 0}, "nominal_atomic_percent": {"Al": 22.34, "Nb": 2.56, "O": 63.37, "Zr": 11.72}, "method": "One cell of this glass, which learned potentials quenched from the melt and DFT then relaxed. One cell's values scatter about the glass's. Springs kept the hot anions from pairing. So fast a quench leaves more disorder than a real glass has, and the composition may really crystallise or unmix. VASP then calculated the cells in r²SCAN+rVV10 at one k-point, without spin. A cell counts as relaxed if no force is over 0.15 eV/Å. A learned potential proposes how the ions follow a strain or a field, and directions in which it slides are pinned. That can leave one cell's modulus a fifth too high. The moduli are Voigt's averages, an upper bound. Neighbours are counted within 1.32 times the cation's usual distance to its three nearest anions, and their means are over the cations. The mean bond length averages each kind of bond's median. The formation energy is from the elements' crystals and molecules, whose runs had their own cutoff and k-meshes, with no correction. The electrons' responses are plain r²SCAN's. The spectrum is of independent electrons on a finer mesh, with the empty bands raised by HSE06's shift. Tauc's line is fitted where α is 30,000 to 200,000 per cm, and no gap is given where it ends well below the cells' lowest transitions. The index is at 633 nm, from ε∞ in a finite field, with that spectrum's dispersion.", "check_against_measurements": {"summary": "Against measurements on dense films and bulk glasses of oxides and oxynitrides, this method's mean error, and its root-mean-square error in a change, were: density 1% low and 5% (45 cases); Young's modulus 18% low and 21% (29 cases); index 1% high and 3% (34 cases); dielectric constant κ 3% low and 37% (76 cases); Tauc gap 13% low and 23% (31 cases, and 1 with no value). Over amorphous materials of all sorts, they were 1% high and 2% for 50 bond lengths, and 1% high and 13% for 53 coordination numbers. No formation energy or thermal conductivity was compared.", "properties": {"density": {"bar": "met", "least_change_taken_as_resolved": "12%"}, "Young's modulus": {"bar": "missed, with an error in a change of 21% (23% among films), against a bar of 11% and 64% for predicting no change", "least_change_taken_as_resolved": "26%"}, "refractive index": {"bar": "missed, with an error in a change of 4.1% among films, against a bar of 3.5% and 19% for predicting no change", "least_change_taken_as_resolved": "7%"}, "dielectric constant κ": {"bar": "missed, with an error in a change of 37% (45% among films), against a bar of 15% and 90% for predicting no change", "least_change_taken_as_resolved": "57%"}, "Tauc gap": {"bar": "missed, with an error in a change of 23%, against a bar of 9% and 39% for predicting no change", "least_change_taken_as_resolved": "26%"}, "mean bond length": {"bar": "missed, with an error in a change of 2.7% among films, against a bar of 2% and 22% for predicting no change", "least_change_taken_as_resolved": "4%"}, "mean coordination number": {"bar": "missed, with an error in a change of 13% (15% among films), against a bar of 10% and 69% for predicting no change", "least_change_taken_as_resolved": "17%"}}}, "known_limit": "In the comparison with measurements, five of nine films with much La or Zr had a calculated κ of 1.6 to 1.8 times the measured one, though two of LaLuO₃ had a third too little. So a rise in κ that comes from adding either may not be real.", "atoms_in_the_cell": {"Al": 23, "Nb": 3, "O": 64, "Zr": 11}, "density_g_per_cm3": 3.943, "youngs_modulus_gpa": 133.742, "mean_coordination": 5.135, "mean_bond_length_angstrom": 1.943, "formation_energy_ev_per_atom": -3.299, "static_dielectric_constant": 11.66, "refractive_index": 1.864, "tauc_gap_ev": 4.696, "bulk_modulus_gpa": 101.09, "shear_modulus_gpa": 52.263, "electronic_dielectric_constant": 3.383, "hse06_gap_between_levels_at_gamma_ev": 4.237, "failures": [], "structure_from_the_learned_potential": {"cubic_cell_side_angstrom": 10.71, "positions_angstrom": {"Al": [[7.981, 9.175, 3.841], [8.148, 4.131, 3.898], [3.771, 8.66, 1.18], [2.884, 5.899, 10.645], [1.034, 7.461, 1.967], [3.187, 9.046, 7.095], [7.474, 5.422, 6.798], [9.756, 10.347, 6.198], [6.019, 6.855, 0.045], [9.276, 7.834, 10.62], [10.44, 7.439, 5.001], [4.317, 0.24, 9.545], [7.878, 6.849, 2.752], [10.023, 5.34, 9.023], [5.23, 2.641, 3.609], [1.492, 6.322, 7.411], [5.687, 0.131, 3.208], [0.132, 8.424, 8.191], [10.039, 4.878, 6.371], [3.666, 1.948, 1.538], [7.84, 1.441, 5.231], [10.248, 5.168, 1.685], [3.384, 3.095, 9.708]], "Nb": [[1.019, 2.352, 7.417], [6.833, 0.817, 7.913], [1.99, 5.45, 4.136]], "O": [[8.427, 4.859, 5.459], [4.427, 3.366, 4.936], [10.511, 6.846, 6.721], [8.853, 7.665, 4.21], [0.186, 5.525, 4.812], [0.422, 0.609, 7.092], [3.437, 10.163, 8.302], [8.628, 10.537, 4.74], [9.437, 9.383, 7.699], [7.849, 0.867, 9.524], [1.97, 2.162, 9.229], [5.067, 1.454, 8.236], [1.224, 5.649, 2.271], [2.389, 4.189, 0.017], [6.552, 0.295, 1.727], [6.374, 1.379, 4.22], [10.105, 7.058, 1.286], [1.96, 1.648, 1.244], [0.673, 9.718, 9.418], [2.676, 5.831, 6.143], [7.871, 8.584, 2.135], [10.188, 4.696, 10.639], [4.371, 3.457, 2.174], [2.705, 2.403, 6.741], [2.658, 6.231, 8.899], [1.736, 8.119, 7.475], [8.862, 2.535, 4.198], [1.2, 7.578, 3.821], [4.651, 7.868, 6.735], [6.171, 9.38, 4.093], [0.933, 0.778, 3.966], [5.431, 6.85, 9.038], [8.874, 5.303, 2.804], [7.553, 7.679, 10.024], [6.903, 6.059, 1.369], [6.528, 3.915, 3.33], [6.259, 6.75, 3.731], [0.612, 4.79, 7.868], [3.753, 6.225, 3.611], [6.581, 9.991, 6.923], [1.044, 9.31, 2.004], [8.663, 0.971, 6.916], [5.912, 10.03, 9.444], [0.016, 3.191, 5.951], [4.243, 1.086, 2.961], [3.672, 8.907, 2.941], [9.126, 9.577, 10.596], [4.284, 1.837, 10.578], [5.804, 4.891, 6.799], [10.259, 7.112, 9.305], [8.772, 4.938, 7.893], [10.48, 1.03, 0.219], [3.393, 10.14, 0.29], [1.962, 3.668, 3.983], [3.203, 9.393, 5.363], [4.551, 5.809, 0.542], [10.292, 2.459, 8.89], [2.455, 7.443, 0.795], [4.125, 4.035, 8.455], [10.597, 3.373, 2.049], [6.716, 2.261, 6.536], [7.409, 7.15, 6.851], [5.435, 8.367, 0.788], [0.14, 9.216, 5.315]], "Zr": [[1.715, 9.658, 4.038], [7.139, 9.756, 0.421], [4.737, 7.977, 4.454], [9.781, 0.42, 9.05], [5.274, 5.296, 2.437], [1.354, 10.49, 0.44], [0.229, 2.56, 3.881], [4.287, 5.956, 7.661], [4.774, 2.973, 6.759], [6.555, 8.303, 8.056], [0.592, 2.884, 0.06]]}}, "structure_relaxed_by_dft": {"cubic_cell_side_angstrom": 10.722, "positions_angstrom": {"Al": [[7.985, 9.18, 3.852], [8.16, 4.137, 3.899], [3.785, 8.665, 1.181], [2.898, 5.899, 10.658], [1.039, 7.469, 1.979], [3.2, 9.065, 7.108], [7.479, 5.414, 6.803], [9.757, 10.364, 6.2], [6.037, 6.855, 0.041], [9.3, 7.846, 10.626], [10.452, 7.45, 5.019], [4.324, 0.241, 9.559], [7.898, 6.858, 2.751], [10.035, 5.345, 9.033], [5.235, 2.652, 3.607], [1.506, 6.332, 7.429], [5.659, 0.123, 3.213], [0.122, 8.415, 8.161], [10.052, 4.87, 6.38], [3.654, 1.956, 1.548], [7.836, 1.442, 5.232], [10.264, 5.173, 1.685], [3.389, 3.098, 9.715]], "Nb": [[1.012, 2.347, 7.423], [6.833, 0.815, 7.926], [2.001, 5.468, 4.16]], "O": [[8.441, 4.861, 5.463], [4.438, 3.383, 4.938], [10.537, 6.902, 6.757], [8.868, 7.675, 4.215], [0.192, 5.555, 4.856], [0.413, 0.606, 7.091], [3.441, 10.211, 8.292], [8.63, 10.548, 4.747], [9.436, 9.394, 7.703], [7.858, 0.864, 9.535], [1.972, 2.172, 9.232], [5.081, 1.477, 8.265], [1.213, 5.659, 2.293], [2.397, 4.19, 0.023], [6.486, 0.28, 1.706], [6.381, 1.381, 4.197], [10.118, 7.068, 1.287], [1.953, 1.638, 1.249], [0.668, 9.714, 9.412], [2.679, 5.849, 6.149], [7.879, 8.603, 2.146], [10.207, 4.7, 10.648], [4.373, 3.464, 2.17], [2.704, 2.403, 6.748], [2.668, 6.224, 8.913], [1.763, 8.129, 7.503], [8.869, 2.54, 4.2], [1.207, 7.586, 3.836], [4.663, 7.889, 6.75], [6.179, 9.397, 4.107], [0.927, 0.78, 3.991], [5.452, 6.857, 9.046], [8.897, 5.309, 2.814], [7.572, 7.689, 10.042], [6.926, 6.067, 1.37], [6.539, 3.928, 3.336], [6.265, 6.763, 3.72], [0.61, 4.802, 7.866], [3.753, 6.236, 3.618], [6.591, 9.999, 6.928], [1.058, 9.315, 2.01], [8.659, 0.976, 6.921], [5.921, 10.044, 9.442], [0.008, 3.193, 5.957], [4.223, 1.1, 2.98], [3.701, 8.932, 2.941], [9.143, 9.588, 10.618], [4.268, 1.833, 10.596], [5.81, 4.893, 6.809], [10.27, 7.118, 9.313], [8.786, 4.94, 7.896], [10.498, 1.022, 0.211], [3.393, 10.136, 0.277], [1.956, 3.682, 4.0], [3.206, 9.392, 5.368], [4.568, 5.812, 0.535], [10.309, 2.462, 8.896], [2.471, 7.438, 0.812], [4.13, 4.044, 8.467], [10.617, 3.382, 2.046], [6.704, 2.245, 6.528], [7.419, 7.145, 6.857], [5.445, 8.369, 0.77], [0.139, 9.23, 5.326]], "Zr": [[1.715, 9.675, 4.047], [7.148, 9.761, 0.43], [4.746, 7.989, 4.464], [9.783, 0.41, 9.065], [5.29, 5.304, 2.433], [1.352, 10.484, 0.423], [0.226, 2.562, 3.879], [4.303, 5.967, 7.672], [4.762, 2.973, 6.767], [6.587, 8.314, 8.068], [0.596, 2.881, 0.061]]}}, "run_times": ["melt and quench on the learned potential PET-MAD-S 1.6 (with VASP's single points, to correct its pressure), 6 runs (98 to 104 atoms): 6,893 to 7,285 s each on 4 vCPUs (AMD EPYC).", "r²SCAN+rVV10 relaxation in VASP, 6 runs (98 to 104 atoms): 303 to 701 s each on 16 vCPUs (AMD EPYC, Intel Xeon).", "r²SCAN response to a field in VASP, 4 runs (98 to 104 atoms): 805 to 1,572 s each on 16 vCPUs (AMD EPYC, Intel Xeon).", "r²SCAN+rVV10 force constants in VASP, 4 runs (98 to 104 atoms): 508 to 655 s each on 16 vCPUs (AMD EPYC, Intel Xeon).", "r²SCAN+rVV10 elastic constants in VASP, 6 runs (98 to 104 atoms): 632 to 1,185 s each on 16 vCPUs (AMD EPYC, Intel Xeon).", "HSE06 levels in VASP, 4 runs (98 to 104 atoms): 179 to 333 s each on 16 vCPUs (AMD EPYC, Intel Xeon).", "r²SCAN optical spectrum in VASP, 4 runs (98 to 104 atoms): 473 to 552 s each on 16 vCPUs (AMD EPYC, Intel Xeon)."]}